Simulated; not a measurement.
{"formula": "Mg2TeSe", "space_group": "I-42d", "property": "point defect", "of": {"defect": "Li on Mg's site"}, "method": {"name": "r²SCAN+rVV10 supercell at one k-point, searched from several starting structures in PBEsol, corrected for its size, and set against HSE06's band edges", "program": "VASP 6.6.1, with our DFT code for the band edges and the permittivity, and pydefect 0.10.1 for the correction", "known_error": "Twenty-four acceptors' levels were 0.26 eV from measured ones on average, and mostly too deep, and localised holes were up to 0.8 eV too deep; formation energies were 0.5 eV off for Schottky and Frenkel pairs, nearly all in halides, and a like calculation of neutral oxygen vacancies was 0.8 eV off."}, "notes": ["Charges from +1 to −1 were calculated, in a supercell of 48 atoms whose images lie 11.6 Å apart. There, at one mean-value k-point, away from Γ, VASP relaxed eight defect structures with PBEsol, and then, with r²SCAN+rVV10, the best at each charge that the defect held. A relaxation stops, often at its first step in the second functional, once it is predicted to gain under 4 meV more in the first or 8 meV in the second, and that gain is counted. One that runs out of steps may have up to 50 meV left. The size correction (after Kumagai and Oba) uses a static permittivity of 7.0 to 7.1 by axis.", "This Li has no valence electron left to give once the defect's charge is −1, so at +1 the further holes are on the host's atoms. Only the nearest neighbours are listed, so longer bonds may be left out. HSE06 often makes so wide a gap too narrow, by a few tenths of an eV or, in the widest, by over 2 eV, so levels may lie further from one edge or both than is given, and one just inside the true gap may be missed. The edges' error also passes into the formation energies of charged states, and of those with a shallow or localised carrier.", "The remaining notes are on the crystal's structure and ground state.", "The gap in r²SCAN+rVV10 is typically 20 to 30% too narrow, by our tests.", "With spin–orbit coupling a gap in r²SCAN+rVV10 is usually too narrow, so it needn't be nearer the real one than the gap without."], "caution": "Some of these results are doubtful; see the notes after them.", "values": {"host_band_gap_eV": 3.27, "stable_charges": [1, 0, -1], "transition_levels": [{"charges": "+1/0", "above_valence_band_eV": null, "below_conduction_band_eV": null}, {"charges": "0/-1", "above_valence_band_eV": 1.05, "below_conduction_band_eV": 2.22, "kind": "hole localised at the defect"}], "formation_energy_with_fermi_level_at_valence_band_top_eV": {"+1": 0.85, "0": 1.0, "-1": 2.05}, "formation_energy_with_fermi_level_in_mid_gap_eV": 0.41, "growth_for_these_energies": {"favours_the_defect": "most", "chemical_potentials_from_elements_at_0_K_eV": {"Li": -1.72, "Mg": -1.97}, "in_equilibrium_with": ["the phases into which the crystal would decompose, in its place", "solid MgTe from the Materials Project", "solid Li₂Te from the Materials Project", "solid MgTe₂ from the Materials Project"]}, "unpaired_electrons": {"+1": 0, "0": 1, "-1": 0}, "capture_of_a_carrier": {"charge_before": 0, "captures": "electron", "zero_phonon_line_eV": 2.22, "relaxation_energy_eV": 0.6, "mean_phonon_energy_meV": 25, "huang_rhys_factor": 23.9, "classical_barrier_to_nonradiative_capture_eV": 1.1, "emission_peak_if_radiative_eV": 1.62, "emission_width_at_300_K_eV": 0.43}}, "structure": {"cell": {"a": 6.189, "c": 12.314}, "sites": [["Mg", "8d", 0.2773, 0.25, 0.125], ["Te", "4a", 0, 0, 0], ["Se", "4b", 0, 0, 0.5]], "relaxed_in": "r²SCAN+rVV10", "starting_structure": "a calculated one from the Alexandria database"}, "ground_state": {"method": "r²SCAN+rVV10", "program": "our DFT code", "energy_above_hull_meV_per_atom": 22, "magnetic_order": "none"}, "notes_on_the_results": {"notes": ["Aligned by the mean electrostatic potential, HSE06's valence-band top lies 0.29 eV below r²SCAN+rVV10's, and its conduction-band bottom 0.01 eV below r²SCAN+rVV10's, whose gap is 2.98 eV with the supercell's settings. These values leave out spin–orbit coupling, which narrows the ground state's gap by 0.17 eV. Unless it is said below, a deep level stays put while those edges move, so its depth changes by that edge's shift.", "The level (+1/0) isn't settled, since if the localised hole comes out too deep, it comes out too near the valence band. The crossing (+1/−1) doesn't depend on that, and lies 0.60 eV above the valence-band top. At the level (0/−1) the hole is localised on a single Te (one with 1 Li and 3 Mg neighbours). Its energy is taken from the orbital that it empties, in the distorted cell with that orbital filled, since r²SCAN would spread it out, and moves with the valence-band top from r²SCAN to HSE06.", "At a charge of −1, it has 2 Se at 2.54 Å and 2 Te at 2.74 Å, where Mg had 2 Se at 2.58 Å and 2 Te at 2.78 Å. At a charge of +1, it has 2 Se at 2.42 Å and 2 Te at 2.77 to 2.95 Å, where Mg had 2 Se at 2.58 Å and 2 Te at 2.78 Å, and lies 0.7 Å off the site, and 2 Te atoms have moved 0.7 to 0.9 Å off their sites, and two Te have formed a bond of 2.81 Å. At a charge of 0 the defect has the localised hole. 69% of its orbital is on one Te, with 12% on another Te nearby. The first Te's bond to Li, of 2.74 Å, lengthens by 0.58 Å, and its 3 bonds to Mg, of 2.74 Å, lengthen by between 0.07 and 0.11 Å. The Te moves 0.39 Å relative to those neighbours.", "These energies put the crystal 22 meV per atom above its competing phases of other formulas, which is within the functional's error, so it is taken as level with them, which narrows the chemical potentials' range or fixes them.", "At a charge of 0 the defect can capture an electron from the conduction-band bottom, which frees 2.22 eV. The atoms then move, by 4.9 amu^½ Å in mass-weighted distance, and give 0.60 eV to phonons, so the emission peaks at 1.62 eV. Of that relaxation, 0.11 eV is the correction for the cell's size, mostly for the ions' polarisation beyond it. The motion and its forces are only those within the cell. By the forces that set off that motion, the phonons' mean energy is 25 meV, and so the Huang–Rhys factor is 24. That makes the band 0.29 eV wide at half its height in the cold, and 0.43 eV at 300 K. The two states' parabolas cross 1.1 eV up, which is the classical barrier to capture without light. Any error in HSE06's gap passes into these energies. Stiff modes rule the phonons' mean energy, so the Huang–Rhys factor is a lower bound. In our tests in GaN, this method's emission peaks were 0.15 to 0.9 eV too low.", "These numbers aren't settled, and are only for information. Counted from the valence-band top, the runs put the level (+1/0) at 0.15 eV.", "With the Fermi level less than 1.22 eV below the conduction-band bottom its energy is below zero, so it would form until it had pushed the Fermi level back.", "The remaining notes are on the crystal's structure and ground state.", "An estimate puts this formula's other structure higher. It rests on a stored DFT result in our DFT code's r²SCAN, shifted by a fit to the scale of our DFT code's r²SCAN+rVV10. Only the shift depends on a structure that a learned potential relaxed."]}, "run_times": {"this_property": ["Our DFT code, r²SCAN single point, 2 runs (8 atoms): 7 s (36 k-points) and 9 s (144 k-points) on 4 vCPUs (AMD EPYC).", "Our DFT code, r²SCAN single point with band energies, 3 runs (8 atoms): from 10 s (36 k-points, bands at 9 k-points) to 12 s (36 k-points, bands at 49 k-points) on 4 vCPUs (AMD EPYC), summing to 33 s.", "Our DFT code, HSE06 single point with band energies (8 atoms, 3×3×3 k-mesh, bands at 2 k-points): 22 s on 16 vCPUs (AMD EPYC).", "Our DFT code, r²SCAN DFPT Γ-point phonons, permittivity and Born charges with their ground state (8 atoms, 36 k-points, further k-points of its own for the field's response): 87 s on 4 vCPUs (AMD EPYC).", "pydefect, finite-size charge corrections, 14 runs: 2 to 3 s each on 4 vCPUs (AMD EPYC), summing to 35 s.", "Its runs, timed or not, include those on the perfect crystal, and any on an element, but not those behind its hull of competing phases."]}}